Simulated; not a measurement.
{"formula": "MgNiMn3O8", "space_group": "R-3m", "property": "phonon spectrum", "method": {"name": "harmonic phonons by finite displacements in r²SCAN+U", "program": "The DFT code for the forces and phonopy 4.13 for the interpolation, with our own scripts for the force constants and sums", "known_error": "In our tests of r²SCAN on magnetic insulators, mostly with a U, the highest optical frequency at Γ, without any longitudinal shift, was typically 1% from the measured one and at worst 35% (17 crystals), and the entropy, which lacks the spins' part, up to 22% too low (4)."}, "notes": ["The force constants are from frozen waves at 4 distinct wavevectors, on a superlattice that is at least 11 Å across.", "The LO–TO splitting is from Born charges and ε∞ found by perturbation theory with PBEsol+U, on the crystal as relaxed in PBEsol+U, with a U of 3.9 eV on Mn and 6.2 eV on Ni, so the longitudinal modes and the highest frequency are less sure than the rest.", "The optical frequencies at Γ are without the shift of the longitudinal modes.", "The sums over the modes are given whether or not the crystal survives to each temperature, and leave out anharmonicity, thermal expansion and the spins' part.", "The forces are those of its calculated ferrimagnetic order at 0 K.", "An instability between the calculated wavevectors could be missed, as could a weak one to a uniform strain.", "The Debye temperature is that of a Debye spectrum with the same mean frequency, and can lie far from the usual one, which rests on the sound waves.", "The dispersion's lines are in the reciprocal axes of the conventional cell, and run from Γ up to the wave that doubles the primitive cell. A point with * is interpolated, which is least sure for the lowest branches, and can make a real mode imaginary. At ζ = 0 the longitudinal modes have their shift for that direction.", "Wavevectors q are in the reciprocal axes of the conventional cell.", "The remaining notes are on the crystal's structure and ground state.", "In our tests on oxides, the gap in r²SCAN with a U missed measured ones by 0.5 eV on average, and was about as often too wide as too narrow.", "r²SCAN+U can choose the wrong magnetic order, or give one to a crystal that really has none."], "values": {"has_imaginary_modes": false, "highest_frequency_cm-1": 679, "optical_frequencies_at_gamma_cm-1": [164, 164, 189, 251, 263, 263, 273, 298, 298, 398, 398, 398, 398, 444, 444, 450, 451, 453, 453, 456, 476, 480, 480, 512, 512, 540, 540, 540, 595, 599, 607, 607, 618, 618, 622, 624], "highest_longitudinal_frequency_at_gamma_cm-1": 666, "frequencies_at_zone_boundary_cm-1": {"q = (0, 0, 3/2)": [68, 68, 139, 184, 184, 197, 244, 244, 247, 279, 297, 297, 396, 396, 413, 413, 443, 443, 445, 449, 459, 460, 460, 480, 480, 488, 526, 526, 530, 530, 568, 590, 598, 604, 604, 607, 607, 618, 675], "q = (0, 1/2, 1)": [88, 158, 163, 166, 191, 215, 226, 240, 254, 256, 304, 332, 369, 395, 408, 411, 423, 429, 454, 472, 477, 482, 490, 495, 498, 512, 524, 548, 548, 555, 569, 576, 578, 594, 606, 609, 632, 637, 646], "q = (1/2, 0, 1/2)": [98, 132, 157, 170, 187, 196, 206, 247, 264, 284, 308, 315, 364, 389, 416, 416, 422, 425, 454, 469, 480, 480, 492, 496, 499, 512, 516, 528, 547, 554, 559, 574, 586, 594, 604, 606, 615, 674, 679]}, "dispersion_cm-1": {"(ζ, 0, 0)": {"ζ = 0": [0, 0, 0, 164, 165, 189, 251, 263, 263, 273, 298, 302, 397, 398, 398, 406, 444, 450, 451, 453, 453, 456, 476, 477, 480, 512, 512, 540, 540, 540, 595, 599, 607, 607, 613, 619, 622, 624, 666], "ζ = 3/4*": [105, 107, 156, 166, 180, 197, 217, 234, 258, 279, 297, 319, 391, 392, 413, 418, 427, 431, 454, 460, 464, 471, 482, 484, 496, 517, 523, 534, 537, 541, 562, 585, 587, 592, 605, 609, 616, 649, 659], "ζ = 3/2": [88, 158, 163, 166, 191, 215, 226, 240, 254, 256, 304, 332, 369, 395, 408, 411, 423, 429, 454, 472, 477, 482, 490, 495, 498, 512, 524, 548, 548, 555, 569, 576, 578, 594, 606, 609, 632, 637, 646]}, "(ζ, ζ, 0)": {"ζ = 0": [0, 0, 0, 164, 165, 189, 251, 263, 263, 273, 298, 302, 397, 398, 398, 406, 444, 450, 451, 453, 453, 456, 476, 477, 480, 512, 512, 540, 540, 540, 595, 599, 607, 607, 613, 619, 622, 624, 666], "ζ = 1/3*": [107, 146, 149, 183, 194, 213, 221, 230, 264, 272, 281, 351, 362, 394, 394, 417, 434, 444, 446, 477, 481, 482, 490, 490, 499, 515, 517, 528, 539, 564, 566, 583, 584, 595, 602, 606, 630, 650, 657], "ζ = 1/2": [88, 158, 163, 166, 191, 215, 226, 240, 254, 256, 304, 332, 369, 395, 408, 411, 423, 429, 454, 472, 477, 482, 490, 495, 498, 512, 524, 548, 548, 555, 569, 576, 578, 594, 606, 609, 632, 637, 646]}, "(0, 0, ζ)": {"ζ = 0": [0, 0, 0, 164, 164, 189, 251, 263, 263, 297, 298, 298, 397, 397, 398, 398, 444, 444, 450, 453, 453, 456, 462, 476, 480, 480, 512, 512, 540, 540, 551, 595, 606, 607, 607, 619, 619, 622, 664], "ζ = 3/4*": [50, 50, 95, 172, 172, 193, 249, 255, 255, 290, 298, 298, 396, 396, 406, 406, 443, 443, 451, 454, 456, 456, 456, 480, 480, 482, 517, 517, 537, 537, 558, 593, 603, 604, 604, 615, 615, 620, 670], "ζ = 3/2": [68, 68, 139, 184, 184, 197, 244, 244, 247, 279, 297, 297, 396, 396, 413, 413, 443, 443, 445, 449, 459, 460, 460, 480, 480, 488, 526, 526, 530, 530, 568, 590, 598, 604, 604, 607, 607, 618, 675]}}, "density_of_states": {"bin_width_cm-1": 40, "percent_of_modes": [0, 1, 3, 3, 7, 4, 7, 3, 2, 5, 10, 10, 11, 10, 10, 9, 4]}, "mean_frequency_cm-1": 422, "mean_frequency_by_element_cm-1": {"Mg": 333, "Ni": 216, "Mn": 345, "O": 488}, "debye_temperature_of_the_mean_frequency_K": 810, "widest_gap_cm-1": 0, "zero_point_energy_meV_per_atom": 78.5, "vibrational_free_energy_meV_per_atom": {"50 K": 78, "100 K": 78, "200 K": 73, "298 K": 61, "600 K": -7, "1000 K": -151}, "vibrational_entropy_J_per_K_mol_atoms": {"50 K": 0.5, "100 K": 2.3, "200 K": 8.0, "298 K": 14.0, "600 K": 28.4, "1000 K": 40.4}, "isochoric_heat_capacity_J_per_K_mol_atoms": {"50 K": 1.2, "100 K": 4.6, "200 K": 12.6, "298 K": 17.6, "600 K": 22.7, "1000 K": 24.1}, "isochoric_specific_heat_at_298_K_J_per_g_K": 0.607, "mean_on_site_force_constant_N_per_m": {"Mg": 184, "Ni": 187, "Mn": 474, "O": 239}, "rms_displacement_along_one_axis_at_298_K_Å": {"Mg": 0.078, "Ni": 0.068, "Mn": 0.058, "O": 0.069}, "rms_displacement_along_one_axis_at_0_K_Å": {"Mg": 0.051, "Ni": 0.04, "Mn": 0.035, "O": 0.05}, "rms_displacement_by_axis_at_298_K_Å": {"Mg": {"c": 0.105, "perpendicular to c": 0.061}, "Ni": {"c": 0.061, "perpendicular to c": 0.072}, "Mn": {"c": 0.069, "perpendicular to c": 0.051}, "O": {"c": 0.074, "perpendicular to c": 0.066}}}, "structure": {"cell": {"a": 5.79, "c": 14.433}, "sites": [["Mg", "3a", 0, 0, 0], ["Ni", "3b", 0, 0, 0.5], ["Mn", "9e", 0.5, 0, 0], ["O", "6c", 0, 0, 0.2662], ["O", "18h", 0.1542, 0.8458, 0.5969]], "relaxed_in": "r²SCAN+U (U = 2.4 eV on Ni and 1.7 eV on Mn)", "starting_structure": "a calculated one from the Materials Project"}, "ground_state": {"method": "r²SCAN+U", "program": "dft", "energy_above_hull_meV_per_atom": 43, "magnetic_order": "ferrimagnetic"}, "notes_on_the_results": {"notes": ["The zone's boundary is listed only where a wave doubles the cell. The softest mode there has 56% of its kinetic energy on Mn and 37% on O, and moves the atoms mostly perpendicular to c.", "The spectrum has no gap wider than 6 cm⁻¹."]}, "run_times": {"this_property": ["r²SCAN+U single point (13 atoms, 6×6×6 k-mesh, spin-polarised): 26 s on 4 vCPUs (AMD EPYC).", "r²SCAN+U single point, 45 runs (spin-polarised): from 14 s (13 atoms, 6×6×6 k-mesh) to 2.2 min (26 atoms, 108 k-points) on 16 vCPUs (AMD EPYC), summing to 34 min.", "PBEsol+U single point, 2 runs (13 atoms, spin-polarised): 10 s (4×4×4 k-mesh) and 23 s (320 k-points) on 4 vCPUs (Intel Xeon Platinum 8488C).", "PBEsol+U relaxation (13 atoms, 4×4×4 k-mesh, spin-polarised, 6 steps): 4 s on one H100 GPU.", "PBEsol+U single point with band energies, 3 runs (13 atoms, 320 k-points, spin-polarised): from 17 s (bands at 18 k-points) to 36 s (bands at 61 k-points) on 4 vCPUs (Intel Xeon), summing to 79 s.", "PBEsol+U DFPT permittivity and Born charges with their ground state (13 atoms, 5×5×5 k-mesh, further k-points of its own for the field's response, spin-polarised): 53 s on 4 vCPUs (Intel Xeon 6975P-C).", "phonopy, phonon spectrum and thermal properties from given force constants (13 atoms): 6 s on 4 vCPUs (AMD EPYC).", "phonopy, phonon density of states from given force constants (13 atoms): 4 s on 4 vCPUs (AMD EPYC).", "phonopy, phonon dispersion from given force constants (13 atoms): 2 s on 4 vCPUs (AMD EPYC).", "Together these used 9.2 vCPU-hours and 4 s of an H100."]}}